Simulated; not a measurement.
{"formula": "C14H10N2OS", "space_group": "Pc", "property": "electric field gradients and quadrupole couplings", "method": {"name": "r²SCAN+rVV10", "program": "dft", "known_error": "In our tests on 74 crystals, 83 quadrupole couplings of various elements lay typically 10% from the measured ones, and within 25% four times in five, though small ones can be far off."}, "notes": ["The gradients are for atoms at rest. Vzz is the tensor's principal value of largest size. A coupling is the size of eQVzz/h, for the isotope's tabulated quadrupole moment Q (Stone, IAEA, INDC(NDS)-0833, 2021). A site's number counts its element's sites in the structure's order.", "Our tests had no ²H, and no ¹⁴N in a molecule. Where water or a CH₃, NH₃ or NH₄ group turns, a measured coupling is an average, and can be far smaller.", "The remaining notes are on the crystal's structure and ground state.", "In a crystal of molecules, the gap in r²SCAN+rVV10 was typically 35 to 45% narrower than by G₀W₀ in our tests."], "caution": "Some of these results are doubtful; see the notes after them.", "values": {"sites": {"C1": {"Vzz_1e21_V_per_m2": 3.7, "asymmetry": 0.02}, "C2": {"Vzz_1e21_V_per_m2": 2.18, "asymmetry": 0.17}, "C3": {"Vzz_1e21_V_per_m2": 2.72, "asymmetry": 0.11}, "C4": {"Vzz_1e21_V_per_m2": 2.81, "asymmetry": 0.02}, "C5": {"Vzz_1e21_V_per_m2": 2.69, "asymmetry": 0.25}, "C6": {"Vzz_1e21_V_per_m2": 2.43, "asymmetry": 0.3}, "C7": {"Vzz_1e21_V_per_m2": -2.13, "asymmetry": 0.66}, "C8": {"Vzz_1e21_V_per_m2": -2.51, "asymmetry": 0.04}, "C9": {"Vzz_1e21_V_per_m2": -1.86, "asymmetry": 0.02}, "C10": {"Vzz_1e21_V_per_m2": 4.0, "asymmetry": 0.37}, "C11": {"Vzz_1e21_V_per_m2": -3.55, "asymmetry": 0.36}, "C12": {"Vzz_1e21_V_per_m2": 1.55, "asymmetry": 0.42}, "C13": {"Vzz_1e21_V_per_m2": 1.99, "asymmetry": 0.35}, "C14": {"Vzz_1e21_V_per_m2": 3.22, "asymmetry": 0.24}, "H1": {"Vzz_1e21_V_per_m2": 2.84, "asymmetry": 0.05, "isotope": "2H", "quadrupole_coupling_size_MHz": 0.196, "highest_NQR_line_MHz": 0.15}, "H2": {"Vzz_1e21_V_per_m2": 2.9, "asymmetry": 0.07, "isotope": "2H", "quadrupole_coupling_size_MHz": 0.2, "highest_NQR_line_MHz": 0.154}, "H3": {"Vzz_1e21_V_per_m2": 2.91, "asymmetry": 0.06, "isotope": "2H", "quadrupole_coupling_size_MHz": 0.201, "highest_NQR_line_MHz": 0.154}, "H4": {"Vzz_1e21_V_per_m2": 2.87, "asymmetry": 0.07, "isotope": "2H", "quadrupole_coupling_size_MHz": 0.199, "highest_NQR_line_MHz": 0.152}, "H5": {"Vzz_1e21_V_per_m2": 2.91, "asymmetry": 0.06, "isotope": "2H", "quadrupole_coupling_size_MHz": 0.201, "highest_NQR_line_MHz": 0.154}, "H6": {"Vzz_1e21_V_per_m2": 2.84, "asymmetry": 0.06, "isotope": "2H", "quadrupole_coupling_size_MHz": 0.196, "highest_NQR_line_MHz": 0.15}, "H7": {"Vzz_1e21_V_per_m2": 2.07, "asymmetry": 0.27, "isotope": "2H", "quadrupole_coupling_size_MHz": 0.143, "highest_NQR_line_MHz": 0.117}, "H8": {"Vzz_1e21_V_per_m2": 2.49, "asymmetry": 0.08, "isotope": "2H", "quadrupole_coupling_size_MHz": 0.172, "highest_NQR_line_MHz": 0.132}, "H9": {"Vzz_1e21_V_per_m2": 2.9, "asymmetry": 0.08, "isotope": "2H", "quadrupole_coupling_size_MHz": 0.2, "highest_NQR_line_MHz": 0.154}, "H10": {"Vzz_1e21_V_per_m2": 2.82, "asymmetry": 0.06, "isotope": "2H", "quadrupole_coupling_size_MHz": 0.195, "highest_NQR_line_MHz": 0.149}, "O": {"Vzz_1e21_V_per_m2": 13.1, "asymmetry": 0.38, "isotope": "17O", "quadrupole_coupling_size_MHz": 8.12, "highest_NQR_line_MHz": 2.37}, "N1": {"Vzz_1e21_V_per_m2": -7.49, "asymmetry": 0.0, "Vzz_axis": "at 56° to its shortest bond (to C)", "isotope": "14N", "quadrupole_coupling_size_MHz": 3.7, "highest_NQR_line_MHz": 2.78}, "N2": {"Vzz_1e21_V_per_m2": -7.25, "asymmetry": 0.16, "Vzz_axis": "at 54° to its shortest bond (to C)", "isotope": "14N", "quadrupole_coupling_size_MHz": 3.58, "highest_NQR_line_MHz": 2.83}, "S": {"Vzz_1e21_V_per_m2": 16.7, "asymmetry": 0.85, "isotope": "33S", "quadrupole_coupling_size_MHz": 28.0, "highest_NQR_line_MHz": 15.6}}}, "structure": {"cell": {"a": 8.489, "b": 6.151, "c": 11.866, "beta": 114.44}, "sites": [["C", "2a", 0, -0.0038, 0], ["C", "2a", 0.0075, 0.0512, 0.8878], ["C", "2a", 0.2412, 0.4816, 0.7035], ["C", "2a", 0.2674, 0.4915, 0.5945], ["C", "2a", 0.3097, 0.3134, 0.7872], ["C", "2a", 0.3625, 0.3329, 0.5667], ["C", "2a", 0.4043, 0.1507, 0.7609], ["C", "2a", 0.4295, 0.1621, 0.6501], ["C", "2a", 0.5608, 0.1456, 0.2876], ["C", "2a", 0.7347, 0.4486, 0.304], ["C", "2a", 0.8237, 0.3097, 0.9869], ["C", "2a", 0.8261, 0.3649, 0.8713], ["C", "2a", 0.9099, 0.1237, 0.0494], ["C", "2a", 0.9199, 0.2327, 0.8239], ["H", "2a", 0.0652, 0.1488, 0.549], ["H", "2a", 0.0824, 0.0482, 0.3523], ["H", "2a", 0.1677, 0.3906, 0.2226], ["H", "2a", 0.2128, 0.3739, 0.0315], ["H", "2a", 0.2924, 0.304, 0.8725], ["H", "2a", 0.3832, 0.3393, 0.4825], ["H", "2a", 0.684, 0.4441, 0.4753], ["H", "2a", 0.7397, 0.4144, 0.2152], ["H", "2a", 0.9029, 0.0813, 0.1358], ["H", "2a", 0.9219, 0.2781, 0.7361], ["O", "2a", 0.7402, 0.4333, 0.0366], ["N", "2a", 0.4788, 0.0238, 0.3356], ["N", "2a", 0.6484, 0.326, 0.3479], ["S", "2a", 0.5492, 0.0591, 0.1412]], "relaxed_in": "r²SCAN+rVV10", "starting_structure": "a measured one from the Crystallography Open Database"}, "ground_state": {"method": "r²SCAN+rVV10", "program": "dft", "energy_above_hull_meV_per_atom": 222, "magnetic_order": "none"}, "notes_on_the_results": {"notes": ["By Löwdin's projections, N1's p orbital along the axis of Vzz holds 1.57 electrons, and the two across it 1.16 each on average; N2's p orbital along the axis of Vzz holds 1.53 electrons, and the two across it 1.20 each on average. These counts move charge from anions to cations, so they compare only between sites with like neighbours, and to about 0.03 electron. In our tests such counts followed large changes of a gradient, but not always those of about 10%.", "Where the asymmetry is near 1, Vzz's sign and axis say little."]}, "run_times": {"this_property": ["r²SCAN+rVV10 single point with electric field gradients (56 atoms, 72 k-points): 28 s on 16 vCPUs (AMD EPYC).", "r²SCAN+rVV10 single point (56 atoms, 72 k-points): 44 s on 16 vCPUs (AMD EPYC).", "Together these used 19 vCPU-minutes."]}}